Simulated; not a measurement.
{"layers_of": "F", "formula": "F", "series": "Only the coverage changes.", "face": "NiAl(100)", "about": "Part of a network of reactions for the thermal atomic layer deposition of NiAl on itself. The slab was cut from the crystal at rev-vdW-DF2's lattice (a = 2.881 Å), and is 8.6 Å thick, with its lowest 57% of atoms held and Al outermost. In rev-vdW-DF2 its surface energy is 26% above that of the lowest face that was tried, (110), at chemical potentials midway between those of the film's equilibria with its two neighbouring solids. In rev-vdW-DF2's tests of this slab with Cl, CO and an adatom, a finer k-mesh than the energies' moved an energy of adsorption by up to 0.02 eV (1.4%), a wider cell (where the site was the same) by 0.007 eV (0.4%), and more held layers by 0.03 eV (1.9%), where the percentages are of those energies' mean size.", "method": "Plane-wave PAW DFT in our DFT code. rev-vdW-DF2 made the structures and vibrations, from starts that learned potentials proposed, and r²SCAN+rVV10, optB88-vdW and RPBE are single points on those structures. optB88-vdW is close kin to rev-vdW-DF2, so their agreement shows little. RPBE has no dispersion, so it binds large fragments too weakly, to the slab and to each other. A star marks what is adsorbed. Energies are electronic, with no zero-point energy unless they say so. PET-MAD ran with D3 dispersion. The slab is Al48Ni36, with its lowest 48 atoms held, in a cell of 1.00 nm² by 25 Å, with a dipole correction. Its k-mesh is 2×2 shifted for structures and 3×3 shifted for energies, which are extrapolated from a Gaussian smearing of 0.2 eV. Each energy had a search for lower electronic states. rev-vdW-DF2's also tested for a magnet, and the other methods have spin only where it found one. Each layer is the lowest that was found with every copy whole and touching the slab, and with no atom of the slab over about 1.8 Å from its site. It has to repeat with the cell, so an order that doesn't fit is missed. Copies may not come within bonding distance, of about 1.25 single bonds, except by metal, Si or B atoms, or as bare P. Nothing here tests a layer against breaking up, or against a compound of the film.", "known_errors": ["Against 9 binding energies of H, O and small molecules on Ru, Rh and Ir, derived from measurements, the mean absolute error was 0.33 eV (29% of the mean size) in rev-vdW-DF2, 0.49 (43%) in r²SCAN+rVV10, 0.33 (29%) in optB88-vdW and 0.29 (25%) in RPBE. In rev-vdW-DF2, all of them were too strong. RPBE's error is mostly that of NH₃ and two alkanes, which it binds too weakly or not at all. In rev-vdW-DF2, 7 differences between them of over 0.2 eV (0.61 on average) were 25% off, and 100% had the right sign. So rev-vdW-DF2 missed our pass mark (0.2 eV and 25%, with differences under 50% off and 85% right in sign). Trends between faces are barely tested. No measured case had a halogen, a precursor or a large ligand, or was on Mo or a compound.", "Against the 7 densest layers seen in vacuum on Ru and Rh, the mean absolute error was 0.10 of a layer (17% of the mean size) in rev-vdW-DF2, 0.14 (23%) in r²SCAN+rVV10, 0.10 (17%) in optB88-vdW and 0.08 (14%) in RPBE. Ours end where one more molecule binds by under 30 kT, partly at assumed temperatures, and Cl's and Br's were 56% and 31% too dense in rev-vdW-DF2, though slow sticking may limit the measured ones. Against 2 measured falls of binding with coverage on Ru, the mean absolute error was 0.18 eV (41% of the mean size) in rev-vdW-DF2, 0.15 (34%) in r²SCAN+rVV10, 0.18 (40%) in optB88-vdW and 0.07 (16%) in RPBE. So rev-vdW-DF2 met our pass mark (20% in the layers, and 0.2 eV and 50% in the falls). No measured case was of a large ligand, or on Mo or a compound.", "For 42 random fragments and faces, a search twice as long from another seed differed by 0.010 eV a copy on average over 216 counts (4% of their mean change with coverage), and 0.24 at worst, where no atom of the slab had moved by over 0.8 Å. Where one had, it was 0.037 eV a copy on average over 69 counts (11% of their mean change with coverage), and 0.23 at worst.", "In 54 random cases with no spin in the narrower cells, VASP's r²SCAN+rVV10 gave the changes in a copy's mean energy with coverage within 0.011 eV of this program's on average (2.4% of their mean size), and 0.05 eV at worst."], "search": "At each count the learned potential PET-MAD began 64 to 96 relaxations, of ordered and random arrangements and of changes to the lowest. Another learned potential also ranked the lowest, with short anneals. DFT relaxed up to 4 of each count, and a lower one may exist.", "reaction": "½ F2(g) → F*", "how_to_read": "A further copy's energy is the mean for those added since the row before. Structures have z from the clean slab's highest atom. Only the last listed copy vibrates, with everything else still, and it needn't be a typical one.", "clean_face_in_rev-vdW-DF2": {"sides_Å": [[10.39, 0.0], [-3.99, 9.59]], "repeats_of_its_smallest_cell": 12, "work_function_eV": 4.22, "highest_atoms_Å": "Ni 2.40 8.79 -1.36; Ni 4.79 7.19 -1.37; Ni 7.19 5.59 -1.36; Ni -1.60 7.99 -1.37; Ni 0.80 6.39 -1.37; Ni 3.20 4.79 -1.37; Ni 5.59 3.20 -1.37; Ni 7.99 1.60 -1.36; Ni -0.80 4.00 -1.36; Ni 1.60 2.40 -1.36; Ni 3.99 0.80 -1.37; Ni 0.00 0.00 -1.37; Al 2.80 6.79 0.00; Al 5.19 5.19 0.00; Al 7.59 3.59 0.00; Al -1.20 5.99 0.00; Al 1.20 4.40 0.00; Al 3.60 2.80 0.00; Al 5.99 1.20 0.00; Al 4.39 9.19 0.00; Al -0.40 2.00 0.00; Al 2.00 0.40 0.00; Al 0.40 8.39 0.00; Al 6.79 7.59 0.00"}, "layers": [{"copies": 1, "per_nm²": 1.0, "each_further_copy_eV": {"rev-vdW-DF2": -4.85, "r²SCAN+rVV10": -5.11, "optB88-vdW": -4.95, "RPBE": -4.62, "range": "0.49 eV, 10% of their mean size (0.26 eV without RPBE)", "signs": "agree"}, "in_rev-vdW-DF2": {"copies_by_their_bonds": {"F to 1 Al": 1}, "bonds_to_the_slab_Å": {"F–Al": "1.69"}, "mean_bader_charge_e": -0.91, "work_function_eV": 4.55, "largest_move_of_a_slab_atom_Å": 0.17, "the_last_copy's_wavenumbers_cm-1": "95 96 563", "structure_Å": "F 1.20 4.39 1.86"}}, {"copies": 4, "per_nm²": 4.0, "each_further_copy_eV": {"rev-vdW-DF2": -4.78, "r²SCAN+rVV10": -5.0, "optB88-vdW": -4.87, "RPBE": -4.47, "range": "0.53 eV, 11% of their mean size (0.22 eV without RPBE)", "signs": "agree"}, "mean_of_all_copies_eV": {"rev-vdW-DF2": -4.79, "r²SCAN+rVV10": -5.03, "optB88-vdW": -4.89, "RPBE": -4.5}, "in_rev-vdW-DF2": {"copies_by_their_bonds": {"F to 2 Al": 3, "F to 1 Al": 1}, "bonds_to_the_slab_Å": {"F–Al": "1.69 to 1.90"}, "to_the_nearest_other_copy_Å": "2.85 to 3.22", "mean_bader_charge_e": -0.94, "work_function_eV": 4.73, "largest_move_of_a_slab_atom_Å": 0.25, "the_last_copy_is_bonded": "F to 1 Al", "the_last_copy's_wavenumbers_cm-1": "94 98 562", "structure_Å": "F 6.02 6.42 1.43; F 2.77 1.58 1.42; F -2.78 8.79 1.45; F 1.94 10.69 1.81"}}, {"copies": 6, "per_nm²": 6.0, "each_further_copy_eV": {"rev-vdW-DF2": -4.68, "r²SCAN+rVV10": -5.03, "optB88-vdW": -4.76, "RPBE": -4.29, "range": "0.74 eV, 16% of their mean size (0.35 eV without RPBE)", "signs": "agree"}, "mean_of_all_copies_eV": {"rev-vdW-DF2": -4.76, "r²SCAN+rVV10": -5.03, "optB88-vdW": -4.84, "RPBE": -4.43}, "in_rev-vdW-DF2": {"copies_by_their_bonds": {"F to 2 Al": 6}, "bonds_to_the_slab_Å": {"F–Al": "1.91"}, "to_the_nearest_other_copy_Å": "2.88", "mean_bader_charge_e": -0.95, "work_function_eV": 4.24, "largest_move_of_a_slab_atom_Å": 0.24, "the_last_copy's_wavenumbers_cm-1": "192 200 376", "structure_Å": "F 3.60 7.99 1.33; F 6.00 6.39 1.33; F -2.00 4.79 1.33; F 0.40 3.19 1.33; F 2.80 1.60 1.33; F 1.20 9.58 1.33"}}, {"copies": 8, "per_nm²": 8.0, "each_further_copy_eV": {"rev-vdW-DF2": -4.67, "r²SCAN+rVV10": -4.89, "optB88-vdW": -4.79, "RPBE": -4.41, "range": "0.48 eV, 10% of their mean size (0.22 eV without RPBE)", "signs": "agree"}, "mean_of_all_copies_eV": {"rev-vdW-DF2": -4.73, "r²SCAN+rVV10": -4.99, "optB88-vdW": -4.83, "RPBE": -4.43}, "in_rev-vdW-DF2": {"copies_by_their_bonds": {"F to 2 Al": 5, "F to 1 Al": 3}, "bonds_to_the_slab_Å": {"F–Al": "1.69 to 1.91"}, "to_the_nearest_other_copy_Å": "2.55 to 4.03", "mean_bader_charge_e": -0.91, "work_function_eV": 5.57, "largest_move_of_a_slab_atom_Å": 0.64, "the_last_copy_is_bonded": "F to 2 Al", "the_last_copy's_wavenumbers_cm-1": "193 340 405", "structure_Å": "F 3.78 2.86 1.65; F -0.96 9.42 1.34; F 1.78 5.38 1.35; F 6.47 4.31 1.33; F -0.51 6.90 1.32; F 5.99 11.62 1.82; F 6.89 7.49 1.64; F 4.27 5.96 1.39"}}, {"copies": 10, "per_nm²": 10.0, "each_further_copy_eV": {"rev-vdW-DF2": -4.67, "r²SCAN+rVV10": -4.91, "optB88-vdW": -4.76, "RPBE": -4.22, "range": "0.69 eV, 15% of their mean size (0.24 eV without RPBE)", "signs": "agree"}, "mean_of_all_copies_eV": {"rev-vdW-DF2": -4.72, "r²SCAN+rVV10": -4.98, "optB88-vdW": -4.82, "RPBE": -4.39}, "in_rev-vdW-DF2": {"copies_by_their_bonds": {"F to 2 Al": 9, "F to 1 Al": 1}, "bonds_to_the_slab_Å": {"F–Al": "1.69 to 1.95"}, "to_the_nearest_other_copy_Å": "2.53 to 3.08", "mean_bader_charge_e": -0.93, "work_function_eV": 5.18, "largest_move_of_a_slab_atom_Å": 0.63, "the_last_copy_is_bonded": "F to 2 Al", "the_last_copy's_wavenumbers_cm-1": "182 322 399", "structure_Å": "F -2.02 6.40 1.40; F -3.09 8.70 1.39; F 8.62 3.03 1.28; F 1.67 7.52 1.27; F 0.23 5.06 1.23; F 6.05 1.20 1.61; F 9.04 0.52 1.29; F -0.56 9.12 1.37; F 4.32 3.84 1.38; F 5.83 6.15 1.50"}}, {"copies": 12, "per_nm²": 12.1, "each_further_copy_eV": {"rev-vdW-DF2": -4.49, "r²SCAN+rVV10": -4.77, "optB88-vdW": -4.59, "RPBE": -4.17, "range": "0.60 eV, 13% of their mean size (0.28 eV without RPBE)", "signs": "agree"}, "mean_of_all_copies_eV": {"rev-vdW-DF2": -4.68, "r²SCAN+rVV10": -4.94, "optB88-vdW": -4.78, "RPBE": -4.35}, "in_rev-vdW-DF2": {"copies_by_their_bonds": {"F to 2 Al": 9, "F to 1 Al": 3}, "bonds_to_the_slab_Å": {"F–Al": "1.68 to 1.97"}, "to_the_nearest_other_copy_Å": "2.46 to 3.07", "mean_bader_charge_e": -0.91, "work_function_eV": 5.9, "largest_move_of_a_slab_atom_Å": 0.66, "the_last_copy_is_bonded": "F to 2 Al", "the_last_copy's_wavenumbers_cm-1": "196 258 464", "structure_Å": "F -0.58 6.96 1.30; F 1.81 7.52 1.35; F 1.21 4.43 1.60; F 8.77 2.82 1.32; F 0.69 1.25 1.31; F 4.07 6.08 1.32; F -1.05 9.40 1.45; F 6.53 4.42 1.38; F 6.85 7.50 1.60; F 4.32 9.32 1.58; F 5.39 0.40 1.38; F 4.12 3.49 1.35"}}, {"copies": 14, "per_nm²": 14.1, "mean_of_all_copies_eV": {"rev-vdW-DF2": -4.63, "r²SCAN+rVV10": -4.89, "optB88-vdW": -4.73, "RPBE": -4.27}, "in_rev-vdW-DF2": {"copies_by_their_bonds": {"F to 2 Al": 11, "F to 1 Al": 3}, "bonds_to_the_slab_Å": {"F–Al": "1.68 to 1.89"}, "to_the_nearest_other_copy_Å": "2.41 to 2.98", "mean_bader_charge_e": -0.9, "work_function_eV": 6.0, "largest_move_of_a_slab_atom_Å": 0.92, "the_last_copy_is_bonded": "F to 2 Al", "the_last_copy's_wavenumbers_cm-1": "267 371 414", "structure_Å": "F 4.33 3.85 1.27; F 0.54 1.11 1.33; F 1.07 9.55 1.22; F 1.23 4.27 1.55; F 6.52 2.07 1.26; F 8.92 2.88 1.33; F 4.08 6.29 1.28; F 6.69 4.62 1.39; F 6.66 7.39 1.53; F 1.65 7.22 1.41; F 4.21 9.26 1.55; F -0.78 6.50 1.45; F 2.95 1.80 1.28; F -1.29 8.94 1.58"}}, {"copies": 16, "per_nm²": 16.1, "mean_of_all_copies_eV": {"rev-vdW-DF2": -4.53, "r²SCAN+rVV10": -4.81, "optB88-vdW": -4.63, "RPBE": -4.13}, "in_rev-vdW-DF2": {"copies_by_their_bonds": {"F to 2 Al": 16}, "bonds_to_the_slab_Å": {"F–Al": "1.77 to 1.90"}, "to_the_nearest_other_copy_Å": "2.34 to 2.50", "mean_bader_charge_e": -0.91, "work_function_eV": 5.66, "largest_move_of_a_slab_atom_Å": 0.68, "the_last_copy's_wavenumbers_cm-1": "230 395 484", "structure_Å": "F 8.27 4.58 1.46; F 6.99 2.14 1.27; F 9.07 0.85 1.18; F 0.31 4.87 1.32; F 0.98 1.62 1.23; F 5.83 4.25 1.29; F 2.47 3.63 1.13; F -0.96 7.05 1.44; F 3.79 8.28 1.26; F 1.51 9.51 1.29; F 4.47 2.13 1.20; F 1.49 7.17 1.42; F -0.87 9.52 1.46; F 6.08 6.64 1.27; F 3.71 5.81 1.29; F -3.12 8.73 1.23"}}, {"copies": 20, "per_nm²": 20.1, "each_further_copy_eV": {"rev-vdW-DF2": -3.49, "r²SCAN+rVV10": -3.85, "optB88-vdW": -3.68, "RPBE": -2.89, "range": "0.96 eV, 28% of their mean size (0.36 eV without RPBE)", "signs": "agree"}, "mean_of_all_copies_eV": {"rev-vdW-DF2": -4.32, "r²SCAN+rVV10": -4.62, "optB88-vdW": -4.44, "RPBE": -3.88}, "in_rev-vdW-DF2": {"copies_by_their_bonds": {"F to 2 Al": 20}, "bonds_to_the_slab_Å": {"F–Al": "1.77 to 1.84"}, "to_the_nearest_other_copy_Å": "2.23 to 2.46", "copies_under_a_slab_atom": 4, "mean_bader_charge_e": -0.91, "work_function_eV": 5.52, "largest_move_of_a_slab_atom_Å": 0.65, "the_last_copy's_wavenumbers_cm-1": "210 405 541", "structure_Å": "F -0.23 7.08 1.58; F -1.83 4.68 1.58; F 6.96 2.28 1.58; F 5.36 -0.11 1.58; F 0.00 5.19 0.02; F -1.60 2.80 0.02; F 7.19 0.40 0.02; F 1.60 7.59 0.02; F 4.53 2.18 1.55; F 2.93 -0.22 1.55; F -2.67 6.97 1.55; F 6.12 4.57 1.55; F -1.36 0.91 1.58; F 3.43 8.10 1.58; F 1.83 5.70 1.58; F 0.23 3.31 1.58; F 5.86 8.21 1.55; F 4.27 5.81 1.55; F 2.67 3.41 1.55; F 1.07 1.02 1.55"}}], "denser_layers": "With 23 copies DFT's relaxations left no such layer: one of the slab's atoms left its site (2 starts). So the last row is where the search ended, and a real layer may saturate before or after it.", "whether_the_methods_agree_on_further_copies": {"margin_eV": 0.05, "on_each_member's_sign": {"agree": 7, "disagree": 0}, "on_each_pair's_order": {"agree": 17, "disagree": 1, "too_close_to_tell": 3}}, "doubts": ["Some of these results are doubtful; see the notes after them."], "notes_on_the_results": {"doubts": ["With 14 in the cell, atoms of the slab move by up to 0.9 Å, which the listed structures don't show. So those energies include a lifting of atoms or a rebuilding of the face, which wasn't searched for itself. They can lie several eV a cell above the lowest, so no further copy's energy is listed between such a row and the next."]}, "run_times": ["a search for a fragment's layers with the learned potential PET-MAD (107 atoms): 3,028 s on 16 vCPUs (Intel Xeon).", "anneals by molecular dynamics, and relaxations with a learned potential, and not DFT, 10 runs (85 to 107 atoms): 97 to 143 s each on one shared H100.", "relaxations with a learned potential, and not DFT, 10 runs (85 to 107 atoms): 1 to 2 s each on one shared H100.", "rev-vdW-DF2 relaxation of a slab in our DFT code, 36 runs (84 to 107 atoms): 37 to 816 s each on 16 vCPUs (AMD EPYC, Intel Xeon).", "rev-vdW-DF2 single point on a slab in our DFT code, with a search for lower electronic states, 11 runs (84 to 104 atoms): 25 to 697 s each on 16 vCPUs (AMD EPYC, Intel Xeon).", "r²SCAN+rVV10 single point on a slab in our DFT code, with a search for lower electronic states, 10 runs (84 to 104 atoms): 106 to 647 s each on 16 vCPUs (AMD EPYC, Intel Xeon).", "optB88-vdW single point on a slab in our DFT code, with a search for lower electronic states, 10 runs (84 to 104 atoms): 37 to 235 s each on 16 vCPUs (AMD EPYC, Intel Xeon).", "RPBE single point on a slab in our DFT code, with a search for lower electronic states, 10 runs (84 to 104 atoms): 25 to 209 s each on 16 vCPUs (AMD EPYC, Intel Xeon).", "rev-vdW-DF2 force constants of an adsorbate by finite differences in our DFT code, 9 runs (85 to 104 atoms): 70 to 419 s each on 16 vCPUs (AMD EPYC, Intel Xeon)."]}